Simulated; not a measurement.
{"formula": "Ca7CuPt2O12", "space_group": "C2", "property": "phonon spectrum", "method": {"name": "harmonic phonons by finite displacements in r²SCAN", "program": "The DFT code for the forces and phonopy 4.13 for the interpolation, with our own scripts for the force constants and sums", "known_error": "In our tests of r²SCAN on magnetic insulators, mostly with a U, the highest optical frequency at Γ, without any longitudinal shift, was typically 1% from the measured one and at worst 35% (17 crystals), and the entropy, which lacks the spins' part, up to 22% too low (4)."}, "notes": ["The force constants are from frozen waves at 6 distinct wavevectors, on a superlattice that is at least 12 Å across.", "The LO–TO splitting is from Born charges and ε∞ found by perturbation theory with PBEsol+U, on the crystal as relaxed in PBEsol+U, with a U of 7 eV on Cu, so the longitudinal modes and the highest frequency are less sure than the rest.", "The optical frequencies at Γ are without the shift of the longitudinal modes.", "The sums over the modes are given whether or not the crystal survives to each temperature, and leave out anharmonicity, thermal expansion and the spins' part.", "An instability between the calculated wavevectors could be missed, as could a weak one to a uniform strain.", "The Debye temperature is that of a Debye spectrum with the same mean frequency, and can lie far from the usual one, which rests on the sound waves.", "The dispersion's lines are in the reciprocal axes of the conventional cell, and run from Γ up to the wave that doubles the primitive cell. A point with * is interpolated, which is least sure for the lowest branches, and can make a real mode imaginary. At ζ = 0 the longitudinal modes have their shift for that direction.", "Wavevectors q are in the reciprocal axes of the conventional cell.", "The values leave out spin–orbit coupling.", "The remaining notes are on the crystal's structure and ground state.", "r²SCAN binds monovalent Cu in oxides too weakly against divalent Cu and the metal, by about 0.1 eV for each Cu atom in our test against measurement. So it makes Cu₂O unstable against CuO and Cu, though the real one is stable.", "r²SCAN can choose the wrong magnetic order, or give one to a crystal that really has none."], "caution": "The crystal's structure or ground state is in some doubt; see the notes after the results.", "structure": {"cell": {"a": 9.145, "b": 9.311, "c": 6.487, "beta": 91.1}, "sites": [["Ca", "2a", 0, 0, 0], ["Ca", "2a", 0, 0.3582, 0], ["Ca", "2b", 0, 0.2104, 0.5], ["Ca", "4c", 0.1808, 0.6836, 0.1341], ["Ca", "4c", 0.1867, 0.5415, 0.6322], ["Cu", "2b", 0, 0.8036, 0.5], ["Pt", "4c", 0.246, 0.8693, 0.75], ["O", "4c", 0.0641, 0.4741, 0.3034], ["O", "4c", 0.0557, 0.7645, 0.793], ["O", "4c", 0.1359, 0.0518, 0.6868], ["O", "4c", 0.1372, 0.1878, 0.1822], ["O", "4c", 0.2131, 0.8038, 0.456], ["O", "4c", 0.2375, 0.4274, 0.9505]], "relaxed_in": "r²SCAN", "starting_structure": "a measured one from the Crystallography Open Database"}, "values": {"has_imaginary_modes": false, "highest_frequency_cm-1": 657, "optical_frequencies_at_gamma_cm-1": [104, 109, 115, 128, 138, 143, 147, 149, 158, 158, 161, 167, 172, 181, 181, 190, 199, 200, 204, 217, 218, 228, 230, 235, 250, 258, 260, 265, 272, 275, 281, 286, 302, 308, 316, 316, 316, 331, 338, 350, 360, 367, 381, 384, 385, 414, 415, 425, 439, 456, 492, 521, 528, 532, 563, 572, 579, 610, 615, 627, 629, 634, 645], "highest_longitudinal_frequency_at_gamma_cm-1": 657, "frequencies_at_zone_boundary_cm-1": {"q = (1/2, 1/2, 0)": [61, 66, 82, 85, 108, 123, 125, 137, 140, 143, 149, 158, 162, 166, 168, 174, 186, 189, 194, 198, 202, 209, 211, 219, 221, 229, 243, 249, 250, 256, 264, 269, 275, 279, 291, 296, 309, 314, 319, 329, 337, 339, 348, 369, 373, 378, 391, 395, 401, 412, 438, 444, 471, 484, 536, 550, 554, 564, 582, 605, 617, 622, 625, 638, 641, 652], "q = (0, 0, 1/2)": [70, 75, 86, 86, 123, 124, 128, 129, 135, 139, 150, 155, 162, 164, 166, 178, 183, 188, 194, 195, 204, 206, 206, 225, 232, 234, 240, 247, 251, 254, 256, 267, 271, 279, 286, 296, 303, 309, 319, 327, 337, 350, 350, 360, 372, 377, 392, 398, 410, 417, 438, 448, 475, 478, 538, 544, 552, 558, 591, 605, 617, 622, 632, 639, 640, 648], "q = (1/2, 1/2, 1/2)": [70, 86, 103, 104, 111, 120, 127, 134, 138, 143, 146, 155, 162, 168, 175, 178, 185, 191, 192, 199, 204, 209, 215, 219, 222, 227, 229, 240, 242, 251, 256, 259, 268, 285, 290, 295, 306, 310, 323, 338, 340, 344, 354, 361, 369, 374, 390, 399, 408, 420, 434, 465, 469, 472, 530, 541, 567, 581, 588, 610, 620, 622, 630, 633, 642, 650], "q = (1, 0, 0)": [75, 85, 94, 109, 113, 114, 118, 134, 134, 146, 151, 151, 163, 164, 167, 178, 180, 188, 197, 200, 204, 212, 215, 222, 226, 228, 234, 242, 246, 256, 260, 273, 274, 284, 287, 294, 297, 310, 317, 336, 338, 346, 356, 359, 370, 382, 386, 398, 407, 410, 431, 461, 461, 482, 540, 544, 562, 579, 596, 605, 608, 627, 628, 635, 639, 655], "q = (1, 0, 1/2)": [76, 106, 107, 116, 118, 121, 127, 130, 136, 139, 153, 154, 157, 164, 173, 180, 181, 182, 191, 198, 208, 212, 215, 220, 223, 227, 232, 234, 240, 250, 252, 262, 272, 274, 281, 307, 308, 318, 328, 329, 340, 341, 348, 359, 360, 373, 388, 400, 404, 421, 431, 451, 465, 471, 563, 571, 579, 583, 598, 601, 618, 622, 625, 634, 637, 649]}, "dispersion_cm-1": {"(ζ, 0, 0)": {"ζ = 0": [0, 0, 0, 106, 109, 117, 128, 143, 146, 147, 152, 158, 160, 162, 167, 173, 181, 182, 194, 199, 200, 204, 217, 227, 230, 232, 240, 253, 258, 260, 265, 273, 275, 281, 286, 305, 308, 316, 316, 320, 331, 338, 350, 363, 367, 381, 384, 386, 415, 415, 434, 456, 464, 492, 528, 528, 563, 569, 572, 611, 614, 616, 627, 633, 639, 645], "ζ = 1/2*": [56, 58, 93, 100, 111, 118, 126, 131, 135, 148, 149, 156, 158, 163, 167, 172, 179, 185, 190, 198, 202, 210, 213, 222, 232, 235, 244, 250, 250, 254, 261, 268, 274, 285, 288, 303, 305, 317, 320, 326, 336, 345, 348, 361, 371, 379, 389, 397, 401, 409, 435, 455, 468, 484, 538, 540, 564, 569, 578, 609, 612, 622, 627, 637, 642, 648], "ζ = 1": [75, 85, 94, 109, 113, 114, 118, 134, 134, 146, 151, 151, 163, 164, 167, 178, 180, 188, 197, 200, 204, 212, 215, 222, 226, 228, 234, 242, 246, 256, 260, 273, 274, 284, 287, 294, 297, 310, 317, 336, 338, 346, 356, 359, 370, 382, 386, 398, 407, 410, 431, 461, 461, 482, 540, 544, 562, 579, 596, 605, 608, 627, 628, 635, 639, 655]}, "(0, ζ, 0)": {"ζ = 0": [0, 0, 0, 104, 109, 115, 128, 137, 147, 149, 156, 158, 158, 161, 167, 172, 181, 182, 190, 199, 200, 216, 218, 228, 230, 235, 235, 250, 260, 265, 268, 272, 281, 286, 290, 302, 309, 316, 316, 327, 331, 340, 354, 360, 371, 381, 384, 385, 414, 425, 428, 439, 456, 492, 521, 532, 545, 567, 579, 610, 612, 615, 629, 634, 641, 657], "ζ = 1/2*": [46, 50, 89, 95, 111, 119, 122, 129, 145, 146, 151, 152, 161, 167, 172, 173, 182, 187, 197, 199, 207, 207, 210, 219, 227, 233, 241, 246, 250, 255, 268, 270, 280, 284, 289, 294, 301, 316, 320, 325, 333, 344, 357, 361, 377, 381, 382, 389, 411, 418, 431, 447, 460, 488, 535, 546, 548, 573, 577, 610, 612, 617, 630, 634, 643, 657], "ζ = 1": [75, 85, 94, 109, 113, 114, 118, 134, 134, 146, 151, 151, 163, 164, 167, 178, 180, 188, 197, 200, 204, 212, 215, 222, 226, 228, 234, 242, 246, 256, 260, 273, 274, 284, 287, 294, 297, 310, 317, 336, 338, 346, 356, 359, 370, 382, 386, 398, 407, 410, 431, 461, 461, 482, 540, 544, 562, 579, 596, 605, 608, 627, 628, 635, 639, 655]}, "(0, 0, ζ)": {"ζ = 0": [0, 0, 0, 104, 109, 116, 128, 138, 143, 147, 151, 158, 161, 163, 167, 181, 181, 181, 192, 199, 204, 204, 217, 228, 230, 233, 243, 253, 258, 260, 267, 272, 275, 284, 286, 307, 308, 316, 316, 319, 336, 338, 350, 360, 367, 381, 384, 385, 415, 423, 438, 453, 456, 492, 528, 529, 549, 563, 572, 611, 613, 627, 627, 633, 643, 645], "ζ = 1/4*": [36, 44, 76, 101, 111, 121, 124, 135, 138, 140, 151, 156, 161, 164, 167, 179, 182, 187, 192, 196, 201, 205, 216, 222, 235, 240, 240, 250, 252, 253, 264, 269, 272, 279, 291, 300, 305, 313, 320, 324, 336, 340, 349, 362, 369, 378, 389, 391, 413, 423, 435, 451, 461, 488, 533, 537, 549, 565, 576, 609, 615, 625, 630, 635, 644, 645], "ζ = 1/2": [70, 75, 86, 86, 123, 124, 128, 129, 135, 139, 150, 155, 162, 164, 166, 178, 183, 188, 194, 195, 204, 206, 206, 225, 232, 234, 240, 247, 251, 254, 256, 267, 271, 279, 286, 296, 303, 309, 319, 327, 337, 350, 350, 360, 372, 377, 392, 398, 410, 417, 438, 448, 475, 478, 538, 544, 552, 558, 591, 605, 617, 622, 632, 639, 640, 648]}}, "density_of_states": {"bin_width_cm-1": 40, "percent_of_modes": [0, 2, 6, 11, 11, 11, 10, 8, 7, 7, 5, 4, 1, 4, 4, 8, 3]}, "mean_frequency_cm-1": 316, "mean_frequency_by_element_cm-1": {"Ca": 216, "Cu": 204, "Pt": 200, "O": 402}, "debye_temperature_of_the_mean_frequency_K": 606, "widest_gap_cm-1": 29, "branch_groups": [{"branches": 54, "range_cm-1": [0, 492], "kinetic_energy_percent": {"O": 46, "Ca": 39}}, {"branches": 12, "range_cm-1": [521, 657], "kinetic_energy_percent": {"O": 93}}], "zero_point_energy_meV_per_atom": 58.7, "vibrational_free_energy_meV_per_atom": {"50 K": 59, "100 K": 57, "200 K": 47, "298 K": 30, "600 K": -62, "1000 K": -241}, "vibrational_entropy_J_per_K_mol_atoms": {"50 K": 1.1, "100 K": 4.9, "200 K": 13.6, "298 K": 21.0, "600 K": 36.4, "1000 K": 48.7}, "isochoric_heat_capacity_J_per_K_mol_atoms": {"50 K": 2.8, "100 K": 8.7, "200 K": 16.5, "298 K": 20.1, "600 K": 23.5, "1000 K": 24.4}, "isochoric_specific_heat_at_298_K_J_per_g_K": 0.478, "mean_on_site_force_constant_N_per_m": {"Ca": 126, "Cu": 202, "Pt": 717, "O": 177}, "rms_displacement_along_one_axis_at_298_K_Å": {"Ca": 0.082, "Cu": 0.082, "Pt": 0.057, "O": 0.089}, "rms_displacement_along_one_axis_at_0_K_Å": {"Ca": 0.047, "Cu": 0.042, "Pt": 0.026, "O": 0.058}, "rms_displacement_by_axis_at_298_K_Å": {"Ca": {"a": 0.082, "b": 0.083, "c": 0.08}, "Cu": {"a": 0.075, "b": 0.097, "c": 0.071}, "Pt": {"a": 0.056, "b": 0.059, "c": 0.055}, "O": {"a": 0.086, "b": 0.096, "c": 0.086}}}, "ground_state": {"method": "r²SCAN", "program": "dft", "energy_above_hull_meV_per_atom": 15, "magnetic_order": "ferromagnetic", "kind_of_order_is_decided_in_this_method": false}, "notes_on_the_results": {"notes": ["The zone's boundary is listed only where a wave doubles the cell. The softest mode there has 36% of its kinetic energy on Pt, 27% on O, 19% on Cu and 17% on Ca.", "The forces are those of its calculated ferromagnetic order at 0 K.", "The remaining notes are on the crystal's structure and ground state.", "The magnetic order is undecided, since the lowest states are too close to rank with confidence.", "The gap depends on the order: in r²SCAN and on the same k-points, another state, with opposed spins and no net moment, has a gap that is 0.10 eV wider.", "Without a U, the gap in r²SCAN of a compound with moments on an open d shell can be several times too narrow."]}, "run_times": {"this_property": ["r²SCAN single point, 304 runs (spin-polarised): from 28 s (22 atoms, 128 k-points) to 6.2 min (44 atoms, 64 k-points) on 16 vCPUs, summing to 9.0 h.", "PBEsol+U single point, 4 runs (22 atoms, spin-polarised): from 15 s (16 k-points, light settings) to 31 s (32 k-points) on 4 vCPUs (AMD EPYC), summing to 91 s.", "PBEsol+U single point (22 atoms, 128 k-points, spin-polarised): 52 s on 16 vCPUs (AMD EPYC).", "PBEsol+U search for the lowest filling of the orbitals, 2 runs (22 atoms, 12 k-points, spin-polarised, light settings): 15 to 18 s each on 4 vCPUs (AMD EPYC).", "PBEsol+U relaxation (22 atoms, 80 k-points, spin-polarised, 5 steps): 43 s on 16 vCPUs (AMD EPYC).", "PBEsol+U single point with band energies, 2 runs (22 atoms, 128 k-points, spin-polarised): 36 s (bands at 13 k-points) and 1.9 min (bands at 140 k-points) on 16 vCPUs (AMD EPYC).", "PBEsol+U DFPT permittivity and Born charges with their ground state (22 atoms, 128 k-points, 128-point k-mesh for the field's response in a reduced basis, spin-polarised): 8.0 min on 16 vCPUs (AMD EPYC).", "phonopy, phonon spectrum and thermal properties from given force constants (22 atoms): 15 s on 4 vCPUs (Intel Xeon).", "phonopy, phonon density of states from given force constants (22 atoms): 6 s on 4 vCPUs (Intel Xeon).", "phonopy, phonon dispersion from given force constants (22 atoms): 2 s on 4 vCPUs (Intel Xeon).", "Together these used 148 vCPU-hours."]}}